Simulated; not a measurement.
{"formula": "Pb2ZrTiO6", "space_group": "R3m", "property": "a dopant's or impurity's charge states, levels and formation energy", "of": {"defect": "C on Zr's site"}, "series": ["Guests on Zr's site in Pb2ZrTiO6 (R3m)", "C on Zr's site in different crystals"], "results": {"r²SCAN": {"method": {"name": "r²SCAN supercell at one k-point, searched from several starting structures in PBEsol, corrected for its size, and set against HSE06's band edges", "program": "VASP 6.6.1 for the supercells and the alignment of the band edges, and our DFT code for the host's permittivities, gap in HSE06 and competing phases, with our own scripts for the search, the relaxations and the size correction", "known_error": "As it's run here, against 16 measured levels of s and p elements on a site (12 in Si or Ge), this method was 0.09 eV off on average, or 7% of the gap (34% at worst), where guessing mid-gap is 31% off. That passed our mark. It gave no value for 2 more. The tests of the method as it's run here weren't blind: the calculation, and our rules for which values count, were refined after results on those cases had been seen, though nothing was fitted to them. Formation energies were checked only for 8 interstitial 3d metals in Si, and were 0.43 eV (16%) from measured ones on average, and mostly too low.", "formation_energies": "They are VASP's, and aren't shifted to our DFT code's, since no repeat in that code gave one. Only one of the host's elements is set by our DFT code's formation energy of the host. VASP's PAW files here are lighter, and on 247 binary compounds such files' formation energies differed from our DFT code's by 2% on average, but by up to 0.6 eV an ion in oxides."}, "values": {"stable_charges": null, "transition_levels": null, "formation_energy_with_fermi_level_at_valence_band_top_eV": null, "formation_energy_with_fermi_level_in_mid_gap_eV": null}}, "HSE06": {"method": {"name": "HSE06 supercell at one k-point, with the atoms relaxed from where r²SCAN left them after a search in PBEsol, and corrected for its size", "program": "Our DFT code, after the semilocal runs in VASP 6.6.1, with our own scripts for the search, the relaxations and the size correction", "known_error": "As it's run here, against 18 measured levels of s and p elements on a site (13 in Si or Ge), this method was 0.08 eV off on average, or 9% of the gap (36% at worst), and mostly too high, where guessing mid-gap is 32% off. That passed our mark. The tests of the method as it's run here weren't blind: the calculation, and our rules for which values count, were refined after results on those cases had been seen, though nothing was fitted to them."}, "values": {"stable_charges": null, "transition_levels": null}}, "DD-RSH-CAM": {"method": {"name": "DD-RSH-CAM supercell at one k-point, with the atoms relaxed from where r²SCAN left them after a search in PBEsol, and corrected for its size", "program": "Our DFT code, after the semilocal runs in VASP 6.6.1, with our own scripts for the search, the relaxations and the size correction", "known_error": "As it's run here, against 16 measured levels of s and p elements on a site (13 in Si or Ge), this method was 0.10 eV off on average, or 10% of the gap (42% at worst), and mostly too high, where guessing mid-gap is 31% off. That passed our mark. It gave no value for 2 more. The tests of the method as it's run here weren't blind: the calculation, and our rules for which values count, were refined after results on those cases had been seen, though nothing was fitted to them."}, "values": {"stable_charges": null, "transition_levels": null}}}, "agreement": "No functional gave this defect settled charges or levels, so there are none to compare.", "explaining_quantities": {"about": "These are for the first supercell, and the charges that came out stable, except those whose energy is only an estimate. Each functional relaxes from the last one's structure, and stops once it's predicted to gain under 8 meV more (16 in r²SCAN, after its first step), so distances may be a few hundredths of an Å off its own minimum, or still the last one's. One k-point can split bonds that should be equal, by as much as 6% for a soft centre in a narrow gap, and so a splitting of that size doesn't show a real distortion. A guest's move off its site may be false too. Orbitals are Kohn–Sham ones at the supercell's one k-point, which misses the band edges, and count from that functional's own valence-band top with no correction for the cell's charge, so they aren't transition levels. The nearest atoms needn't all be bonded.", "host_band_edges_on_r²SCAN's_structure_with_the_mean_potentials_aligned": {"r²SCAN": {"valence_band_top_eV": 0.0, "conduction_band_bottom_eV": 2.99}, "HSE06": {"valence_band_top_eV": -0.43, "conduction_band_bottom_eV": 3.45}}, "r²SCAN": {"moments_and_shares": "within VASP's atomic spheres", "nearest_atoms_of_the_replaced_atom_Å": {"O": [2.02, 2.02, 2.02, 2.19, 2.19, 2.2]}, "by_charge": {"+1": {"is_settled": false, "nearest_atoms_Å": {"O": [1.29, 1.29, 1.31, 3.03, 3.04], "Pb": [2.95]}, "guest_off_its_site_Å": 1.0, "largest_move_of_a_host_atom_Å": 0.59, "percent_of_the_trapped_carrier_on_the_guest": 0}, "0": {"is_settled": false, "nearest_atoms_Å": {"O": [1.29, 1.3, 1.3, 3.01, 3.02], "Pb": [2.97]}, "guest_off_its_site_Å": 0.96, "largest_move_of_a_host_atom_Å": 0.49, "the_cell's_moment_μB": 0, "highest_filled_orbital": {"eV": -0.11, "percent_on_the_guest": 0}, "lowest_empty_orbital": {"eV": 3.31, "percent_on_the_guest": 0}}, "-2": {"is_settled": false, "nearest_atoms_Å": {"O": [1.29, 1.32, 2.36, 2.59, 2.84], "Pb": [2.45]}, "guest_off_its_site_Å": 0.56, "largest_move_of_a_host_atom_Å": 1.4, "the_cell's_moment_μB": 0, "highest_filled_orbital": {"eV": 1.04, "percent_on_the_guest": 26}, "lowest_empty_orbital": {"eV": 3.29, "percent_on_the_guest": 0}}}}, "HSE06": {"moments_and_shares": "Hirshfeld's and Voronoi's, in our DFT code", "nearest_atoms_of_the_replaced_atom_Å": {"O": [2.0, 2.01, 2.01, 2.21, 2.21, 2.22]}, "by_charge": {"+2": {"is_settled": false, "nearest_atoms_Å": {"O": [1.27, 1.27, 1.3, 3.01], "Pb": [2.94, 3.09]}, "guest_off_its_site_Å": 1.02, "largest_move_of_a_host_atom_Å": 0.85, "the_cell's_moment_μB": 0, "highest_filled_orbital": {"eV": -0.15, "percent_on_the_guest": 0}, "lowest_empty_orbital": {"eV": 2.02, "percent_on_the_guest": 0}}, "0": {"is_settled": false, "nearest_atoms_Å": {"O": [1.28, 1.29, 1.29, 3.04, 3.05], "Pb": [2.99]}, "guest_off_its_site_Å": 0.94, "largest_move_of_a_host_atom_Å": 0.49, "the_cell's_moment_μB": 0, "highest_filled_orbital": {"eV": -0.16, "percent_on_the_guest": 0}, "lowest_empty_orbital": {"eV": 4.32, "percent_on_the_guest": 0}}, "-2": {"is_settled": false, "nearest_atoms_Å": {"O": [1.27, 1.31, 2.39, 2.62, 2.86], "Pb": [2.44]}, "guest_off_its_site_Å": 0.53, "largest_move_of_a_host_atom_Å": 1.41, "the_cell's_moment_μB": 0, "highest_filled_orbital": {"eV": 1.01, "percent_on_the_guest": 33}, "lowest_empty_orbital": {"eV": 4.27, "percent_on_the_guest": 1}}}}, "DD-RSH-CAM": {"moments_and_shares": "Hirshfeld's and Voronoi's, in our DFT code", "nearest_atoms_of_the_replaced_atom_Å": {"O": [2.0, 2.0, 2.01, 2.22, 2.22, 2.23]}, "by_charge": {"+2": {"is_settled": false, "nearest_atoms_Å": {"O": [1.26, 1.26, 1.29, 3.03], "Pb": [2.95, 3.08]}, "guest_off_its_site_Å": 1.01, "largest_move_of_a_host_atom_Å": 0.86, "the_cell's_moment_μB": 0, "highest_filled_orbital": {"eV": -0.15, "percent_on_the_guest": 0}, "lowest_empty_orbital": {"eV": 2.7, "percent_on_the_guest": 0}}, "0": {"is_settled": false, "nearest_atoms_Å": {"O": [1.27, 1.28, 1.28, 3.05, 3.06], "Pb": [3.02]}, "guest_off_its_site_Å": 0.92, "largest_move_of_a_host_atom_Å": 0.5, "the_cell's_moment_μB": 0, "highest_filled_orbital": {"eV": -0.16, "percent_on_the_guest": 0}, "lowest_empty_orbital": {"eV": 4.94, "percent_on_the_guest": 0}}, "-2": {"is_settled": false, "nearest_atoms_Å": {"O": [1.26, 1.3, 2.42, 2.65, 2.89], "Pb": [2.43]}, "guest_off_its_site_Å": 0.53, "largest_move_of_a_host_atom_Å": 1.41, "the_cell's_moment_μB": 0, "highest_filled_orbital": {"eV": 0.98, "percent_on_the_guest": 33}, "lowest_empty_orbital": {"eV": 4.88, "percent_on_the_guest": 1}}}}}, "structure": {"host": {"relaxed_in": "r²SCAN", "relaxed_by": "our DFT code", "cell": {"a": 5.734, "c": 14.243}, "sites": [["Pb", "3a", 0, 0, 0], ["Pb", "3a", 0, 0, 0.4975], ["Zr", "3a", 0, 0, 0.7297], ["Ti", "3a", 0, 0, 0.2297], ["O", "9b", 0.1667, 0.8333, 0.2936], ["O", "9b", 0.1768, 0.8232, 0.7988]], "starting_structure": "a calculated one from the Materials Project"}, "defect_in_r²SCAN": {"supercell_vectors_Å": [[5.734, -6.621, -4.748], [-2.867, 8.276, -4.748], [5.734, 6.621, 4.748]], "the_16_nearest_atoms_from_the_guest_by_charge_Å": {"+1, not settled": [["O", -1.12, -0.64, 0.03], ["O", 0.03, 1.29, -0.01], ["O", 1.12, -0.67, 0.09], ["Pb", -0.02, 0.02, 2.95], ["O", 1.66, 0.75, -2.42], ["O", -1.46, 0.85, -2.52], ["O", 0.18, -1.78, -2.46], ["Pb", 2.39, -1.41, -1.79], ["Pb", -2.84, 1.68, 0.4], ["Pb", 2.87, 1.62, 0.41], ["Pb", 0.0, -3.3, 0.44], ["Pb", -2.53, -1.33, -1.91], ["Pb", 0.03, 2.9, -1.92], ["O", -1.37, 2.43, 2.33], ["O", 1.44, 2.42, 2.3], ["O", -1.38, -2.47, 2.35]], "0, not settled": [["O", 0.01, 1.29, 0.03], ["O", 1.12, -0.66, 0.03], ["O", -1.13, -0.65, 0.05], ["Pb", -0.01, 0.04, 2.97], ["O", 1.52, 0.88, -2.45], ["O", 0.0, -1.73, -2.47], ["O", -1.52, 0.88, -2.47], ["Pb", 0.01, -3.24, 0.48], ["Pb", 2.87, 1.6, 0.45], ["Pb", -2.87, 1.69, 0.46], ["Pb", -2.48, -1.34, -1.91], ["Pb", 0.01, 2.87, -1.91], ["Pb", 2.51, -1.47, -1.92], ["O", 1.42, -2.45, 2.33], ["O", 1.38, 2.45, 2.36], ["O", -1.42, -2.43, 2.38]], "-2, not settled": [["O", 1.04, -0.57, 0.5], ["O", -1.15, -0.53, 0.36], ["O", -0.35, 1.97, 1.25], ["Pb", 0.02, 2.18, -1.12], ["O", -0.22, -1.55, -2.07], ["O", 1.56, 0.89, -2.21], ["O", -1.67, 0.97, -2.13], ["Pb", -0.03, -2.95, 0.91], ["Pb", -0.02, 0.13, 3.19], ["Pb", -2.54, -1.19, -1.57], ["Pb", -2.74, 1.87, 0.98], ["Pb", 3.06, 1.7, 0.85], ["Pb", 2.95, -1.46, -1.55], ["Ti", 2.85, -1.51, 1.91], ["Pb", -0.01, 0.02, -3.8], ["O", -1.41, -2.1, 2.84]]}}}, "notes": {"on all the methods": ["Charges from +2 to −2 were calculated, in a supercell of 60 atoms whose images lie 10.0 Å apart. There, at one mean-value k-point, away from Γ, VASP relaxed 25 defect structures with PBEsol, and then, with r²SCAN, the best at each charge that the defect held. A relaxation stops, often at its first step in the second functional, once it is predicted to gain under 4 meV more in the first or 8 meV in the second (16 after its first step), and that gain is counted. One that runs out of steps may have up to 50 meV left. The size correction (after Kumagai and Oba) uses a static permittivity of 30 to 177 by axis.", "An electron that might trap itself beside it wasn't sought.", "Only the nearest neighbours are listed, so longer bonds may be left out.", "Every value leaves out spin–orbit coupling, which in r²SCAN narrows the host's gap by 0.03 eV (1%).", "The host was relaxed with its symmetry kept. On a coarser k-mesh that both codes took, VASP's gap with the supercell's PAW files differs from our DFT code's in HSE06 by −0.056 eV (−1.4%), and in DD-RSH-CAM by +0.013 eV (+0.3%). The conduction-band bottom is set by our DFT code's gap, so depths below it from VASP's cells would change by as much against VASP's own.", "DD-RSH-CAM's share of exact exchange comes from the electronic permittivity in r²SCAN, and wasn't made self-consistent. Fitted to the screening in the random-phase approximation on r²SCAN's bands, its inverse range is 1.40 Å⁻¹.", "The search can miss a lower structure. In the quickest 59 settled defects of a random sample, twelve further random starting structures at each charge that they held lowered the least energy at some Fermi level by over 0.1 eV in 8, in r²SCAN's first supercell, and by up to 1.3 eV (26% of that gap). This record's search had no such random structures.", "To scale any error here, 0.1 eV is 2.6% of this crystal's gap in HSE06. The tests and other runs of ours that the methods' notes cite mostly used earlier builds of the programs."], "on r²SCAN": ["The band edges are HSE06's, by our DFT code, 3.9 eV apart, with the top placed by VASP. Aligned by the mean electrostatic potential, HSE06's valence-band top lies 0.43 eV below r²SCAN's, and its conduction-band bottom 0.46 eV above r²SCAN's, whose gap is 2.99 eV with the supercell's settings. Unless it is said below, a deep level stays put while those edges move, so its depth changes by that edge's shift.", "The defect's levels aren't settled, since at a charge of −2 a rearrangement reached the far half of the cell. Started from the same rearrangement, the perfect supercell gains nothing that matters in PBEsol, so the rearrangement is the defect's own, and reaches too far for this cell.", "The study goes on without counting those runs of the defect, so none of the numbers below is settled. As the Fermi level rises through the gap, the defect's charge goes from +1 to 0, then −2. (+1/0) lies 0.33 eV above the valence-band top and 3.55 eV below the conduction-band bottom: its hole traps itself on and around one Pb (one with 5 O neighbours). That comes from the closed shell's own orbital, counted from the band edge, which avoids the self-interaction that spreads such a carrier. This level moves with that edge, so HSE06's shift is no part of its depth. In our tests a carrier that spreads this far over its neighbours came out 0.2 to 0.3 eV too deep in a cell of the usual size. This study doesn't try the perfect crystal, which may trap a hole as deeply by itself. (0/−2) lies 3.81 eV above the valence-band top and 0.07 eV below the conduction-band bottom. It takes more than one electron at once (negative U), and there the charge −1 lies 0.89 eV higher.", "At a charge of 0, it has 3 O at 1.30 Å, where Zr had 6 O at 2.01 to 2.21 Å (of which 3 O are now 3.02 Å away), and lies 1.0 Å off the site. At a charge of −2, it has 2 O at 1.29 to 1.32 Å, where Zr had 6 O at 2.01 to 2.21 Å (of which 4 O are now 2.36 to 2.87 Å away), and lies 0.6 Å off the site, and one Pb atom has moved 1.4 Å towards the defect's site. At a charge of +1 the defect has the trapped hole. 26% of its orbital is on one Pb, with 49% in all on four O nearby. The Pb's 5 bonds to O, of 2.50 to 2.61 Å, shorten by between 0.14 and 0.24 Å. The Pb moves 0.24 Å relative to those neighbours.", "Formation energy, not settled: 0.92 eV with the Fermi level in mid-gap (0.59 eV at the valence-band top and 0.78 eV at the conduction-band bottom), under the conditions of growth that favour the defect most, with chemical potentials, counted from the elements at 0 K, of −2.88 eV for C and −9.04 eV for Zr, in equilibrium with solid PbO from the Materials Project, solid Pb₂O(CO₃) from the Materials Project and solid ZrO₂ from the Materials Project. These energies put the crystal 31 meV per atom above its competing phases of other formulas, so it is taken as level with them, which narrows the chemical potentials' range or fixes them.", "At a charge of +1 the defect can capture an electron from the conduction-band bottom, which frees 3.55 eV. Its luminescence isn't settled, since its levels aren't, so these numbers are only for information. The atoms then move, by 4.5 amu^½ Å in mass-weighted distance, and give 0.82 eV to phonons, so the emission peaks at 2.73 eV. Of that relaxation, 0.27 eV is the correction for the cell's size, mostly for the ions' polarisation beyond it. The motion and its forces are only those within the cell. By the forces that set off that motion, the phonons' mean energy is 50 meV, and so the Huang–Rhys factor is 16. That makes the band 0.48 eV wide at half its height in the cold, and 0.55 eV at 300 K. The two states' parabolas cross 2.3 eV up, which is the classical barrier to capture without light. Any error in HSE06's gap passes into these energies.", "At a charge of +2 and −2 at least one starting structure didn't settle, or moved atoms too far out for this cell, and is left out. That near the conduction-band bottom, and at so high a charge, (0/−2) may not lie in the gap at all, given the error of the correction for the cell's size. (0/−2) lies inside r²SCAN's own conduction band, and is in the gap only if it really stays put while that edge moves to HSE06's.", "These further numbers aren't settled. A state at a charge of +2 isn't counted, since this method can't put a further, loosely held hole on the same footing as the trapped first one. Another state at a charge of −2 isn't counted, since a rearrangement reached the far half of the cell. If they are counted, then by r²SCAN's own states, at +2, +1, 0, −1 and −2, without the trapped one, (+2/0) lies 0.50 eV above the valence-band top, and (0/−2) lies 0.33 eV below the conduction-band bottom.", "The chemical potentials rest on energies at 0 K in r²SCAN, by our DFT code, of the elements, the host and any competing phases, each relaxed within its symmetry and searched for lower magnetic states in small cells. Those phases were picked from lists of known and predicted crystals by earlier calculations and learned potentials' estimates, so one may have been missed. Unmeasured cells that seem to be only the host with a little of the guest weren't counted.", "The formation energy depends only on the difference between the two chemical potentials, and other pairs may give the same."], "on HSE06": ["The defect's levels aren't settled, since at a charge of −2 a rearrangement reached the far half of the cell. Started from the same rearrangement, the perfect supercell gains nothing that matters in PBEsol, so the rearrangement is the defect's own, and reaches too far for this cell. The study goes on without counting those runs of the defect, so none of the numbers below is settled.", "Our DFT code then relaxed the perfect cell and seven of the defect's structures in HSE06, on the same lattice. The perfect cell's atoms moved by up to 0.04 Å, which gained 0.07 eV, and the defect's structures were given the same moves beforehand. The valence-band top and the gap of 3.92 eV are HSE06's by our DFT code for the crystal's own cell, whose atoms were relaxed likewise, but on a k-mesh and with its symmetry kept. That widened the gap by 0.04 eV.", "At each structure's end our DFT code searched for a lower electronic state, with the net spin free. The atoms were held in that search, so it can miss a state that is lower only once they have moved. For the states that count it found none more than 0.03 eV lower.", "As the Fermi level rises through the gap, the defect's charge goes from +2 to 0, then −2. (+2/0) lies 0.53 eV above the valence-band top and 3.39 eV below the conduction-band bottom. It takes more than one electron at once (negative U), and there the charge +1 lies 0.28 eV higher. (0/−2) lies 3.88 eV above the valence-band top and 0.04 eV below the conduction-band bottom. It takes more than one electron at once (negative U), and there the charge −1 lies 1.04 eV higher.", "Counting from the valence-band top, the study from r²SCAN's energies, in HSE06's gap of 3.88 eV on r²SCAN's structure, has (+1/0) at 0.33 eV; (0/−2) at 3.81 eV. That study's energy at a charge of +1 isn't plain r²SCAN's, whose self-interaction tends to spread a carrier. The trapped hole's energy is taken from its orbital, as calculated in the same structure without that carrier.", "At a charge of 0, it has 3 O at 1.29 Å, where Zr had 6 O at 2.00 to 2.23 Å (of which 3 O are now 3.05 Å away), and lies 0.9 Å off the site. At a charge of +2, it has 3 O at 1.27 to 1.30 Å, where Zr had 6 O at 2.00 to 2.23 Å (of which 3 O are now 3.01 to 3.15 Å away), and lies 1.0 Å off the site, and one Pb atom has moved 0.9 Å towards the defect's site. At a charge of −2, it has 2 O at 1.27 to 1.31 Å, where Zr had 6 O at 2.00 to 2.23 Å (of which 4 O are now 2.39 to 2.88 Å away), and lies 0.5 Å off the site, and one Pb atom has moved 1.4 Å towards the defect's site.", "The defect's own relaxation in HSE06 gained 0.15 eV at +2, 0.14 eV at +1, 0.06 eV at 0, 0.07 eV at −1 and 0.11 eV at −2. With self-interaction taken out, the study in r²SCAN traps a hole 0.33 eV from the valence-band top, at a charge of +1. Methods can differ by half an eV or more on such a carrier, even on one structure.", "At a charge of +2 the defect can capture an electron from the conduction-band bottom, which frees 3.10 eV. Its luminescence isn't settled, since its levels aren't, so these numbers are only for information. The atoms then move, by 5.3 amu^½ Å in mass-weighted distance, and give 1.29 eV to phonons, so the emission peaks at 1.82 eV. Of that relaxation, 0.28 eV is the correction for the cell's size, mostly for the ions' polarisation beyond it. The motion and its forces are only those within the cell. By the forces that set off that motion, the phonons' mean energy is 58 meV, and so the Huang–Rhys factor is 22. That makes the band 0.64 eV wide at half its height in the cold, and 0.71 eV at 300 K. The two states' parabolas cross 0.64 eV up, which is the classical barrier to capture without light. Any error in HSE06's gap passes into these energies. This capture is at the level (+2/+1), 0.82 eV above the valence-band top and 3.10 eV below the conduction-band bottom. That isn't among the levels above, since the state at a charge of +1 misses being stable by 0.28 eV where it comes nearest. In that state, with one unpaired electron and 84% of the atoms' spin on one Pb and four O, it has 3 O at 1.28 Å, where Zr had 6 O at 2.00 to 2.23 Å (of which 3 O are now 3.02 to 3.08 Å away), and lies 1.0 Å off the site.", "At a charge of +2 and −2 at least one starting structure didn't settle, or moved atoms too far out for this cell, and is left out. That near the conduction-band bottom, and at so high a charge, (0/−2) may not lie in the gap at all, given the error of the correction for the cell's size.", "These further numbers aren't settled. Another state at a charge of −2 isn't counted, since a rearrangement reached the far half of the cell before the hybrid's own relaxation. If it is counted, then by HSE06's own states, at +2, +1, 0, −1 and −2, (0/−2) lies 0.27 eV below the conduction-band bottom.", "This C has no valence electron left to give once the defect's charge is 0, so at +2 the further holes are on the host's atoms."], "on DD-RSH-CAM": ["The defect's levels aren't settled, since at a charge of −2 a rearrangement reached the far half of the cell. Started from the same rearrangement, the perfect supercell gains nothing that matters in PBEsol, so the rearrangement is the defect's own, and reaches too far for this cell. The study goes on without counting those runs of the defect, so none of the numbers below is settled.", "Our DFT code then relaxed the perfect cell and seven of the defect's structures in DD-RSH-CAM, on the same lattice. The perfect cell's atoms moved by up to 0.06 Å, which gained 0.17 eV, and the defect's structures were given the same moves beforehand. The valence-band top and the gap of 4.42 eV are DD-RSH-CAM's by our DFT code for the crystal's own cell, whose atoms were relaxed likewise, but on a k-mesh and with its symmetry kept. That widened the gap by 0.05 eV. DD-RSH-CAM's share of exact exchange falls from 100% at short range to 16% at long range, which is the inverse of the crystal's electronic permittivity, and is half way between at 0.3 Å. Where a band edge is made of d levels whose shell isn't full, DD-RSH-CAM's gap can be far too wide: by 1 to 3 eV in the monoxides from MnO to NiO (Liu et al., 2020, J. Phys.: Condens. Matter 32, 015502). In our tests it is 0.7 eV too wide in TiO₂, whose shell is empty, and in LiCoO₂, whose cobalt has no moment, it is 6.5 eV where HSE06 gives 4.2.", "At each structure's end our DFT code searched for a lower electronic state, with the net spin free. The atoms were held in that search, so it can miss a state that is lower only once they have moved. For the states that count it found none more than 0.03 eV lower.", "As the Fermi level rises through the gap, the defect's charge goes from +2 to 0, then −2. (+2/0) lies 0.83 eV above the valence-band top and 3.58 eV below the conduction-band bottom. It takes more than one electron at once (negative U), and there the charge +1 lies 0.28 eV higher. (0/−2) lies 4.14 eV above the valence-band top and 0.28 eV below the conduction-band bottom. It takes more than one electron at once (negative U), and there the charge −1 lies 1.05 eV higher.", "Counting from the valence-band top, the study from r²SCAN's energies, in HSE06's gap of 3.9 eV, has (+1/0) at 0.33 eV; (0/−2) at 3.81 eV. That puts (+1/0) 3.55 eV and (0/−2) 0.07 eV below HSE06's conduction-band bottom. That study's energy at a charge of +1 isn't plain r²SCAN's, whose self-interaction tends to spread a carrier. The trapped hole's energy is taken from its orbital, as calculated in the same structure without that carrier.", "At a charge of 0, it has 3 O at 1.27 Å, where Zr had 6 O at 1.99 to 2.24 Å (of which 3 O are now 3.06 Å away), and lies 0.9 Å off the site. At a charge of +2, it has 3 O at 1.26 to 1.29 Å, where Zr had 6 O at 1.99 to 2.24 Å (of which 3 O are now 3.03 to 3.18 Å away), and lies 1.0 Å off the site, and one Pb atom has moved 0.9 Å towards the defect's site. At a charge of −2, it has 2 O at 1.26 to 1.30 Å, where Zr had 6 O at 1.99 to 2.24 Å (of which 4 O are now 2.42 to 2.90 Å away), and lies 0.5 Å off the site, and one Pb atom has moved 1.4 Å towards the defect's site.", "The defect's own relaxation in DD-RSH-CAM gained 0.30 eV at +2, 0.28 eV at +1, 0.15 eV at 0, 0.16 eV at −1 and 0.25 eV at −2. With self-interaction taken out, the study in r²SCAN traps a hole 0.33 eV from the valence-band top, at a charge of +1. Methods can differ by half an eV or more on such a carrier, even on one structure.", "At a charge of +2 the defect can capture an electron from the conduction-band bottom, which frees 3.31 eV. Its luminescence isn't settled, since its levels aren't, so these numbers are only for information. The atoms then move, by 5.2 amu^½ Å in mass-weighted distance, and give 1.45 eV to phonons, so the emission peaks at 1.85 eV. Of that relaxation, 0.28 eV is the correction for the cell's size, mostly for the ions' polarisation beyond it. The motion and its forces are only those within the cell. By the forces that set off that motion, the phonons' mean energy is 60 meV, and so the Huang–Rhys factor is 24. That makes the band 0.69 eV wide at half its height in the cold, and 0.77 eV at 300 K. The two states' parabolas cross 0.59 eV up, which is the classical barrier to capture without light. Any error in DD-RSH-CAM's gap passes into these energies. This capture is at the level (+2/+1), 1.11 eV above the valence-band top and 3.31 eV below the conduction-band bottom. That isn't among the levels above, since the state at a charge of +1 misses being stable by 0.28 eV where it comes nearest. In that state, with one unpaired electron and 78% of the atoms' spin on one Pb and three O, it has 3 O at 1.27 Å, where Zr had 6 O at 1.99 to 2.24 Å (of which 3 O are now 3.04 to 3.12 Å away), and lies 1.0 Å off the site.", "At a charge of +2 and −2 at least one starting structure didn't settle, or moved atoms too far out for this cell, and is left out. That near the conduction-band bottom, and at so high a charge, (0/−2) may not lie in the gap at all, given the error of the correction for the cell's size.", "These further numbers aren't settled. Another state at a charge of −2 isn't counted, since a rearrangement reached the far half of the cell before the hybrid's own relaxation. If it is counted, then by DD-RSH-CAM's own states, at +2, +1, 0, −1 and −2, (0/−2) lies 0.48 eV below the conduction-band bottom.", "This C has no valence electron left to give once the defect's charge is 0, so at +2 the further holes are on the host's atoms."]}, "run_times": ["HSE06 single point, with a search for lower states, in our DFT code, 2 runs (60 atoms): 224 to 398 s each on 8 vCPUs (AMD EPYC, Intel Xeon).", "HSE06 relaxation, with a search for lower states, in our DFT code, 8 runs (60 atoms): 254 to 1,636 s each on 8 vCPUs (AMD EPYC, Intel Xeon).", "HSE06 band edges of the host in our DFT code (10 atoms): 26 s on 16 vCPUs (AMD EPYC).", "HSE06 relaxation of the host's own cell in our DFT code (10 atoms): 149 s on 8 vCPUs (Intel Xeon).", "HSE06 band edges of the host in our DFT code (10 atoms): 80 s on 8 vCPUs (Intel Xeon).", "DD-RSH-CAM single point, with a search for lower states, in our DFT code, 2 runs (60 atoms): 421 to 611 s each on 8 vCPUs (AMD EPYC, Intel Xeon).", "DD-RSH-CAM relaxation, with a search for lower states, in our DFT code, 9 runs (60 atoms): 706 to 4,521 s each on 8 vCPUs (Intel Xeon).", "DD-RSH-CAM band edges of the host in our DFT code (10 atoms): 46 s on 16 vCPUs (AMD EPYC).", "DD-RSH-CAM relaxation of the host's own cell in our DFT code (10 atoms): 126 s on 8 vCPUs (AMD EPYC).", "DD-RSH-CAM band edges of the host in our DFT code (10 atoms): 94 s on 8 vCPUs (AMD EPYC)."]}